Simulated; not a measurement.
{"formula": "ZnSnP14", "space_group": "Pnma", "property": "effective masses", "method": {"name": "r²SCAN without spin–orbit coupling or phonons, as the bare bands' conductivity masses, averaged over each edge's carriers at 300 K", "program": "The DFT code and BoltzTraP2 26.3.1", "known_error": "In our tests against HSE06 with spin–orbit coupling, r²SCAN's mean masses were 8% off for the electrons of 12 semiconductors and 13% off for the holes of nine, which were mostly too light."}, "notes": ["A carrier's mass is the harmonic mean over directions.", "The distance to the next band is the least at one k-point, among the states within 0.1 eV of the edge.", "The calculated cell is nearly 3 copies of a smaller one. That folds the bands, so the next band can be the same one, brought from another wavevector.", "The remaining notes are on the crystal's structure and ground state.", "The gap in r²SCAN is typically 20 to 30% too narrow, by our tests."], "caution": "Some of these results are doubtful; see the notes after them.", "values": {"electron_mass_mₑ": 1.1, "electron_masses_by_direction_mₑ": {"along b": 0.56, "along c": 1.6, "along a": 3.0}, "electron_density_of_states_mass_mₑ": 2.9, "effective_density_of_conduction_states_at_300_K_per_cm3": 1.3e+20, "distance_to_the_next_conduction_band_eV": 0.0, "hole_mass_mₑ": 1.5, "hole_masses_by_direction_mₑ": {"along c": 1.1, "along b": 1.7, "along a": 1.9}, "hole_density_of_states_mass_mₑ": 1.8, "effective_density_of_valence_states_at_300_K_per_cm3": 6e+19, "distance_to_the_next_valence_band_eV": 0.0}, "structure": {"cell": {"a": 12.928, "b": 9.809, "c": 10.717}, "sites": [["Zn", "4c", 0.1728, 0.25, -0.0061], ["Sn", "4c", 0.3252, 0.25, 0.5936], ["P", "4c", 0.0262, 0.25, 0.8453], ["P", "4c", 0.0951, 0.25, 0.3946], ["P", "4c", 0.3168, 0.25, 0.8468], ["P", "4c", 0.4516, 0.25, 0.2228], ["P", "8d", 0.0239, 0.5776, 0.8521], ["P", "8d", 0.0573, 0.0825, 0.7135], ["P", "8d", 0.0874, 0.5773, 0.4101], ["P", "8d", 0.1434, 0.0523, 0.1242], ["P", "8d", 0.1869, 0.0785, 0.3204]], "relaxed_in": "r²SCAN", "starting_structure": "a calculated one from the Materials Project"}, "ground_state": {"method": "r²SCAN", "program": "dft", "energy_above_hull_meV_per_atom": 0, "magnetic_order": "none"}, "notes_on_the_results": {"notes": ["A check of the slopes at some points suggests that the interpolation makes the holes about 9% too heavy."]}, "run_times": {"this_property": ["r²SCAN single point with band energies, 6 runs (64 atoms, 8 k-points): from 24 s (bands at 16 k-points) to 4.8 min (bands at 320 k-points) on 16 vCPUs (AMD EPYC), summing to 17 min.", "BoltzTraP2, band interpolation and Boltzmann transport (64 atoms, 18 bands, 592 irreducible k-points): 10 s on 4 vCPUs (AMD EPYC).", "Together these used 4.6 vCPU-hours."]}}